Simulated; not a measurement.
{"formula": "Nb12AuGa3", "space_group": "Pmmm", "property": "magnetic ground state among collinear orders", "method": {"name": "r²SCAN", "program": "dft", "known_error": "On metals with no moment on V to Ni or in an f shell in our tests, it told rightly whether a magnet has a net moment or is an antiferromagnet in 4 of 7, gave moments to 7 of 18 that have no magnetic order, and made weak magnets' moments several times too large. Its competing phases and elements may have used any of our builds. Put on one zero, their energies agreed within 0.13 meV per atom in nine of ten, but about one magnetic run in fifty ended in another state."}, "notes": ["The moments are spins alone, and a site's is that within a sphere whose radius is about 0.4 of its atom's shortest bond.", "A label such as Nb1 counts that element's sites, in the structure's order.", "The values with spin–orbit coupling rest on a further run, with no atom moved and the spins started along c. All the others leave it out.", "The polarisation is averaged over about 0.1 eV."], "caution": "Some of these results are doubtful; see the notes after them.", "values": {"magnetic_order": "ferromagnetic", "kind_of_order_is_decided_in_this_method": false, "net_moment_μB_per_formula_unit": 0.89, "magnetisation_T": 0.037, "site_moments_μB": {"Nb1": 0.11, "Nb3": 0.04, "Nb4": 0.04, "Au": 0.03}, "spin_polarisation_at_fermi_level_percent": 2, "with_spin_orbit": {"net_spin_moment_μB_per_formula_unit": 0.48}, "without_it_on_the_same_k_points": {"net_spin_moment_μB_per_formula_unit": 0.59}, "list_of_orders": [{"order": "parallel spins", "energy_meV_per_magnetic_atom": 0}, {"order": "no moments", "energy_meV_per_magnetic_atom": 2.1}]}, "structure": {"cell": {"a": 5.169, "b": 5.184, "c": 10.357}, "sites": [["Nb", "2m", 0, 0.2511, 0], ["Nb", "2n", 0, 0.249, 0.5], ["Nb", "2s", 0.5, 0, 0.1219], ["Nb", "2s", 0.5, 0, 0.3723], ["Nb", "4x", 0.2498, 0.5, 0.2524], ["Au", "1f", 0.5, 0.5, 0], ["Ga", "1h", 0.5, 0.5, 0.5], ["Ga", "2q", 0, 0, 0.2514]], "relaxed_in": "r²SCAN", "starting_structure": "a calculated one from the Alexandria database"}, "ground_state": {"method": "r²SCAN", "program": "dft", "energy_above_hull_meV_per_atom": 37}, "notes_on_the_results": {"notes": ["By their coarse meshes of k-points, the list's energies can be several meV off.", "The magnetic order is undecided, since the lowest states are too close to rank with confidence. One of them has no moments, and the values are for another. DFT often gives a metal weak moments that the real one lacks, so this one's may not be real.", "This is the lowest state found from 11 collinear starts. The list's distances and energies, per magnetic atom, are from rougher runs with fewer k-points, on the structure relaxed from parallel spins. With the full k-points, and relaxed only where that promised a gain, the best other state lies 2.2 meV per magnetic atom higher. Most of the moment lies outside the spheres of the atoms that count as magnetic, so these energies aren't couplings between those atoms' spins. The atoms that count as magnetic here are 1/6 of the Nb.", "Its states at the Fermi level have no value with spin–orbit coupling, since the ground state and the further runs with it and without it don't all have the same net moment, which may or may not be the coupling's doing."]}}